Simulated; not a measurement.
{"formula": "PrAlO3", "space_group": "R-3c", "property": "relaxed structure and ground state", "method": {"name": "optB88-vdW", "program": "VASP 6.6.1", "in_general": "The crystal is relaxed with density functional theory in VASP, a plane-wave PAW code, using optB88-vdW, a nonlocal van der Waals functional, with spin. DFT starts from a learned potential's guess (PET-MAD or PET-OMat) where that lies near the starting structure, and from the starting structure too where the guess goes far. A few collinear magnetic orders are tried wherever a moment survives, and the relaxation keeps the starting symmetry unless such an order lowers it. All this is at 0 K, for perfectly ordered crystals, without zero-point energy, spin–orbit coupling or a Hubbard U. VASP gives the energies, forces and stresses, and our own optimiser moves the atoms and the cell, with the stress corrected for the finite cutoff.", "caveats": ["Holding 4f in the core can leave false steps in formation energy against La and Lu, which keep it in the valence. We haven't measured them in optB88-vdW. A frozen 4f shell overstates the lanthanides' contraction. In our r²SCAN tests against measured cells, insulators' volumes were typically 2% too large with Pr or Nd and 1 to 2% too small with Dy to Tm, against 0.5% too large with Y, La or Lu.", "Our PAW files hold the 4f electrons of Pr in the core, as those of a trivalent ion, so its 4f moments and levels are left out unless a method treats that shell by name."]}, "notes": ["Pr is calculated as trivalent, with its 4f electrons held in the core, so their moment and levels are left out.", "Holding 4f in the core can leave false steps in formation energy against La and Lu, which keep it in the valence. We haven't measured them in optB88-vdW. A frozen 4f shell overstates the lanthanides' contraction. In our r²SCAN tests against measured cells, insulators' volumes were typically 2% too large with Pr or Nd and 1 to 2% too small with Dy to Tm, against 0.5% too large with Y, La or Lu."], "values": {"volume_Å3_per_atom": 10.9, "density_g_per_cm3": 6.58, "formation_energy_eV_per_atom": -3.574, "band_gap_eV": 4.13, "least_direct_gap_eV": 4.17, "magnetic_order_without_4f_moments": "none"}, "structure": {"cell": {"a": 5.381, "c": 13.04}, "sites": [["Pr", "6a", 0, 0, 0.25], ["Al", "6b", 0, 0, 0], ["O", "18e", 0.4551, 0, 0.25]], "relaxed_in": "optB88-vdW", "starting_structure": "a calculated one from the Materials Project", "before_relaxation": {"space_group": "R-3c", "cell": {"a": 5.348, "c": 12.972}, "sites": [["Pr", "6a", 0, 0, 0.25], ["Al", "6b", 0, 0, 0], ["O", "18e", 0.4575, 0, 0.25]]}}, "notes_on_the_results": {"notes": ["Relaxed PrAlO₃: space group R-3c, 10 atoms in the primitive cell, 10.90 Å³ per atom, 6.58 g/cm³", "Neighbours: Pr has 12 O (3 at 2.45, 6 at 2.68 and 3 at 2.93 Å) [PrO₁₂ cuboctahedron]. Al has 6 O at 1.91 Å [AlO₆ octahedron]. O has 2 Al at 1.91 Å (165° apart) and 4 Pr (1 at 2.45, 2 at 2.68 and 1 at 2.93 Å). The shortest Pr–Al distance is 3.26 Å, Pr–Pr 3.79 Å and Al–Al 3.79 Å.", "Formation energy: −3.574 eV per atom, from double hcp Pr (space group P6_3/mmc), fcc Al (space group Fm-3m) and O₂ molecules.", "Magnetism: no moments survive from a start with parallel spins. Pr's 4f moment is left out, since its 4f electrons are held in the core.", "Band gap (optB88-vdW): 4.13 eV, indirect, from the zone-boundary point k = (0, 0.5, 1) to Γ. The least direct gap is 4.17 eV, at Γ. Here k is in the reciprocal axes of the conventional cell."]}, "run_times": {"this_calculation": ["VASP, optB88-vdW single point, 2 runs (10 atoms): 24 s (50 k-points, spin-polarised, light settings) and 39 s (6×6×6 k-mesh) on 16 vCPUs (AMD EPYC).", "The learned potential PET-OMat, finite-difference Hessian to precondition DFT's relaxation (10 atoms): 12 s on 4 vCPUs (AMD EPYC).", "VASP, optB88-vdW relaxation (10 atoms, 50 k-points, 3 steps): 54 s on 16 vCPUs (AMD EPYC).", "VASP, optB88-vdW single point with band energies (10 atoms, 108 k-points, bands at 81 k-points): 54 s on 16 vCPUs (Intel Xeon).", "Together these used 46 vCPU-minutes."]}}